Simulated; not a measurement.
{"formula": "TlPbAs3S6", "space_group": "Fdd2", "property": "refractive index and optical absorption", "method": {"name": "r²SCAN by independent particles, moved to HSE06's gap, without excitons, local fields, phonons or spin–orbit coupling", "program": "dft", "known_error": "In our tests on 54 crystals with direct gaps over 1.2 eV, it missed the refractive index measured below the gap by 3% on average, while Abbe numbers were about a quarter too high, and absorption near the edge was often only half the measured."}, "notes": ["Local fields, which are strong in a molecule or a molecular ion, would lower the index most along its bonds, and can halve the birefringence. If p, d or f levels of Tl and Pb form a band edge, spin–orbit coupling mixes them, which can brighten a weak or forbidden transition, though not one that parity forbids.", "The onsets share the error of HSE06's gap. In our tests on 56 compounds of Tl, Pb or Bi, HSE06 without spin–orbit coupling missed the measured gap by 0.5 eV on average, and was usually too wide.", "Coordinates of k are in the reciprocal axes of the conventional cell.", "The remaining notes are on the crystal's structure and ground state.", "Without spin–orbit coupling, the gap in r²SCAN of a compound of Pb, Bi or Po can be far wider than the real one, as it is in PbTe and Bi₂Te₃.", "With spin–orbit coupling a gap in r²SCAN is usually too narrow, so it needn't be nearer the real one than the gap without."], "caution": "Some of these results are doubtful; see the notes after them.", "structure": {"cell": {"a": 15.639, "b": 48.373, "c": 5.969}, "sites": [["Tl", "16b", 0.0439, 0.2173, 0], ["Pb", "16b", 0.0215, 0.1224, 0.063], ["As", "16b", 0.0113, 0.0333, 0.1688], ["As", "16b", 0.0504, 0.1671, 0.5677], ["As", "16b", 0.0957, 0.0756, 0.6033], ["S", "16b", 0.0019, 0.4595, 0.041], ["S", "16b", 0.0307, 0.3706, 0.0077], ["S", "16b", 0.0445, 0.2974, 0.9732], ["S", "16b", 0.1051, 0.4955, 0.6641], ["S", "16b", 0.1095, 0.3316, 0.5018], ["S", "16b", 0.1166, 0.4181, 0.5122]], "relaxed_in": "r²SCAN", "starting_structure": "a measured one from the Crystallography Open Database"}, "values": {"refractive_index_at_long_wavelengths": 2.8, "electronic_permittivity": 7.82, "refractive_index_at_589_nm": 3.12, "refractive_index_at_589_nm_by_polarisation": {"along a": 3.19, "along b": 3.23, "along c": 2.95}, "birefringence_at_long_wavelengths": 0.199, "birefringence_at_589_nm": 0.274, "abbe_number": null, "onset_of_direct_absorption_at_1_per_μm_eV": 2.5, "onset_above_band_gap_eV": 0.06, "onset_of_direct_absorption_at_10_per_μm_eV": 2.92, "direct_absorption_at_589_nm_per_μm": 0, "efficiency_of_an_ideal_solar_cell_0.5_μm_thick_by_direct_absorption_percent": 12.1}, "ground_state": {"method": "r²SCAN", "program": "dft", "energy_above_hull_meV_per_atom": 0, "magnetic_order": "none"}, "notes_on_the_results": {"notes": ["Every transition is moved up by 0.46 eV, which makes the least direct gap 2.46 eV, as in HSE06. The band gap in HSE06 is 2.44 eV, and without phonons nothing is absorbed between the two.", "The transition across r²SCAN's least direct gap, at a point near k = (0.89, 1, 0.43), is weak: its Kane energy 2|p|²/m is 0.02 eV, as a mean over polarisations (0.00 along a, 0.07 along b and 0.00 along c). The first transition at that point whose mean Kane energy is 1 eV or more lies 0.67 eV higher.", "The polarisations' onsets lie close together: their spread, from where one reaches 1 per μm to where all do, is 0.06 eV.", "Up to 9 eV, the mean ε₂, smoothed by 0.1 eV, has a peak of 11 at 4.5 eV.", "The mean index rises by 0.4190 from 656 to 486 nm, for an Abbe number of 5.1, which doesn't count, since the crystal absorbs at or near those wavelengths.", "Sunlight (AM1.5G) offers 6.9 mA/cm² above the band gap of 2.44 eV, of which a film 500 nm thick on a mirror, with no reflection at its front, absorbs 6.1. With only the radiative loss of a perfect absorber with that gap, a film's efficiency would be 12.1%.", "Spin–orbit coupling, which is left out, narrows the least direct gap by 0.25 eV, and may move the onsets by as much.", "The remaining notes are on the crystal's structure and ground state.", "Its volume ends 5% larger than in the measured structure from which it began, which is beyond the usual error.", "The ground state's band edges weren't searched for again with spin–orbit coupling, so its gap with that may be too wide."]}, "run_times": {"this_property": ["HSE06 single point with band energies (44 atoms, 9 k-points, bands at 6 k-points): 84 s on 32 vCPUs (AMD EPYC).", "r²SCAN single point with independent-particle optics (44 atoms, 15 k-points, 419 bands, k·p interpolation between the k-points): 59 s on 16 vCPUs (AMD EPYC).", "r²SCAN single point with independent-particle optics (44 atoms, 15 k-points, 1 k-point for the optics, 77 empty bands): 52 s on 16 vCPUs (AMD EPYC).", "Together these used 74 vCPU-minutes."]}}